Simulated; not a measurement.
{"formula": "Bi2Se3", "space_group": "C2/m", "property": "point defect", "of": {"defect": "Pb on Bi's site", "site": ["Bi", "4i", 0.2331, 0, 0.6989]}, "method": {"name": "HSE06 supercell at one k-point, with the atoms held where r²SCAN+rVV10 left them after a search in PBEsol, and corrected for its size", "program": "VASP 6.6.1, with our DFT code for the band gap and the permittivities, our DFT code for the step to the valence-band top, and pydefect 0.10.1 for the correction", "known_error": "Only two deep acceptors' levels were checked, which were 0.06 and 0.13 eV deeper than measured. Any check of this hybrid's levels against measurement, here or in the notes, used r²SCAN's step from the supercell's highest filled level to the valence-band top. None was repeated with the hybrid's own step, which is used here. That step is calculated in our DFT code, and is taken to be the same in VASP."}, "notes": ["Spin–orbit coupling is left out, and could move a level in the 6p shell of Pb by half an eV or more, though hardly one in its 6s shell.", "Only the nearest neighbours are listed, so longer bonds may be left out.", "The remaining notes are on the crystal's structure and ground state.", "The ground state's two gaps alone don't show whether spin–orbit coupling has inverted the bands.", "Without spin–orbit coupling, the gap in r²SCAN+rVV10 of a compound of Pb, Bi or Po can be far wider than the real one, as it is in PbTe and Bi₂Te₃.", "With spin–orbit coupling a gap in r²SCAN+rVV10 is usually too narrow, unless the bands are inverted, so it needn't be nearer the real one than the gap without."], "values": {"host_band_gap_eV": 0.84, "stable_charges": [1, -1], "transition_levels": [{"charges": "+1/-1", "above_valence_band_eV": null, "below_conduction_band_eV": null}]}, "structure": {"cell": {"a": 14.923, "b": 4.044, "c": 9.557, "beta": 93.8}, "sites": [["Bi", "4i", 0.0217, 0, 0.2916], ["Bi", "4i", 0.2331, 0, 0.6989], ["Se", "4i", 0.1705, 0, 0.1391], ["Se", "4i", 0.3597, 0, 0.5049], ["Se", "4i", 0.4323, 0, 0.1439]], "relaxed_in": "r²SCAN+rVV10", "starting_structure": "a calculated one from the Materials Cloud three-dimensional crystals database, as copied in the data set Massive Atomic Diversity"}, "ground_state": {"method": "r²SCAN+rVV10", "program": "our DFT code", "energy_above_hull_meV_per_atom": 62, "magnetic_order": "none"}, "notes_on_the_results": {"notes": ["Charges from +1 to −1 were calculated, in a supercell of 50 atoms whose images lie 9.6 Å apart. There, at one mean-value k-point, away from Γ, VASP relaxed eight defect structures with PBEsol, and then, with r²SCAN+rVV10, the best at each charge that the defect held. A relaxation stops, often at its first step in the second functional, once it is predicted to gain under 4 meV more in the first or 8 meV in the second, and that gain is counted. One that runs out of steps may have up to 50 meV left. The size correction (after Kumagai and Oba) uses a static permittivity of 14 to 81 by axis. Of two sites it is on the one that is lowest at a charge of −1, by 0.03 eV in PBEsol. Its other charges were started only there, and on another site its levels may differ.", "VASP then ran HSE06 on three of the defect's structures and on the perfect cell, with the atoms held. Those are the states that were stable in r²SCAN or might become so, and the hybrid hasn't tested any other charge. The valence-band top is the perfect cell's highest level, moved by HSE06's own step from its k-point to the true top, and the gap of 0.8 eV is HSE06's by our DFT code. These values leave out spin–orbit coupling, which narrows the ground state's gap by 0.23 eV. The step from the perfect cell's highest filled level to the valence-band top is 0.09 eV, by two HSE06 runs in our DFT code on r²SCAN+rVV10's structures: the perfect supercell at its one k-point, and the crystal's own cell on a k-mesh. Having only one k-point shifts that level, usually downwards through the exact exchange, and counting the step from it cancels that error.", "As the Fermi level rises through the gap, the defect's charge goes from +1 to −1.", "At a charge of −1, it has 5 Se at 2.86 to 3.16 Å, where Bi had 5 Se at 2.73 to 3.07 Å. At a charge of +1, it has 7 Se at 2.97 to 3.53 Å, where Bi had 7 Se at 2.73 to 3.60 Å.", "At one or more charges, the potentials at the distant atoms, on which the correction for the supercell's size is aligned, disagree among themselves. So that correction is unusually uncertain there, and the values that it's likeliest to spoil aren't given.", "The remaining notes are on the crystal's structure and ground state.", "The crystal lies 62 meV per atom above another structure of this formula, a measured one (COD 9011965) in space group R-3m."]}, "run_times": {"this_property": ["Our DFT code, r²SCAN single point, 2 runs (10 atoms): 9 s (40 k-points) and 14 s (144 k-points) on 4 vCPUs (AMD EPYC).", "Our DFT code, r²SCAN single point with band energies (10 atoms, 96 k-points, bands at 140 k-points): 14 s on 16 vCPUs (AMD EPYC).", "Our DFT code, r²SCAN single point with band energies, 5 runs (10 atoms): from 15 s (81 k-points, bands at 4 k-points) to 21 s (96 k-points, bands at 39 k-points) on 4 vCPUs (AMD EPYC), summing to 87 s.", "Our DFT code, HSE06 single point with band energies (10 atoms, 60 k-points, bands at 6 k-points): 3.0 min on 16 vCPUs (AMD EPYC).", "Our DFT code, r²SCAN DFPT Γ-point phonons, permittivity and Born charges with their ground state (10 atoms, 144 k-points, further k-points of its own for the field's response): 2.1 min on 16 vCPUs (AMD EPYC).", "pydefect, finite-size charge corrections, 9 runs: 2 to 4 s each on 4 vCPUs, summing to 23 s.", "Our DFT code, HSE06 single point of the perfect supercell for the step to the valence-band top (50 atoms, 1 k-point): 3.1 min on 16 vCPUs (Intel Xeon).", "Our DFT code, HSE06 single point with band edges for the step to the valence-band top (10 atoms, 84 k-points): 5.7 min on 16 vCPUs (Intel Xeon).", "Its runs, timed or not, include those on the perfect crystal, and the semilocal search for the defect's structures."]}}